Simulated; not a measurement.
{"formula": "CaMgZn", "space_group": "Pnma", "property": "orbital make-up of the electronic states", "method": {"name": "r²SCAN, with Löwdin's projections of the states", "program": "our DFT code", "known_error": "In our tests on 61 crystals, our DFT code and VASP agreed within 0.05 eV on a centre and 1 point on a share nine times in ten, but another choice of orbitals often changes a share by 10 to 60% of itself, and typically moves a centre by 0.1 eV, or by 0.3 for an early metal's d and 0.7 for a metal's p."}, "notes": ["Our DFT code projects the states on free atoms' orbitals, made orthogonal by Löwdin's method, and our own script averages over energy, so counts and shares are approximate.", "A shell's centre is the mean energy of the middle 80% of its filled states, over all its element's atoms, and its marks are the means around their 10% and 90% points. Its count includes its share of the bonds, so a formally empty shell has one too.", "In our tests against measurement (in arXiv:1505.05245 and arXiv:2007.11150), r²SCAN put the d states of Zn and Cd 1.6 to 3.2 eV too high.", "Energies are from the Fermi level, and states are counted down to −17 eV. A shell may have gaps between its marks, so its centre is a mean and needn't be a level. Weight in a distant band can pull a mark far out, and the centre too.", "Densities of states are of both spins, and are converged to about 5%, except beside narrow peaks and in dips. Those at the Fermi level are averaged over about 0.1 eV, so beside a steep edge they take in its tail.", "The empty d shell of Ca is projected on for the shares, and not for the counts.", "The d shell of Ca is wide enough to take in part of the neighbours' states, so its weight at the Fermi level can be too high."], "caution": "Some of these results are doubtful; see the notes after them.", "values": {"filled_shells": {"Zn 3d": {"electrons_per_atom": 10.0, "centre_eV": -7.36, "lower_mark_eV": -7.4, "upper_mark_eV": -7.3}}, "states_at_the_fermi_level_per_eV_per_atom": 0.54, "mean_states_per_eV_per_atom_in_ranges_from_the_fermi_level": {"−1.5 to 0 eV": 0.48, "−0.3 to 0 eV": 0.51, "0 to 0.3 eV": 0.65, "0 to 1.5 eV": 0.59}, "shares_at_the_fermi_level_percent": {"Ca 3d": 38, "the rest": 62}, "states_at_the_fermi_level_per_eV_per_atom_of_its_element": {"Ca 3d": 0.61, "Zn 3d": 0.004}}, "structure": {"cell": {"a": 7.566, "b": 4.424, "c": 8.788}, "sites": [["Ca", "4c", 0.0281, 0.25, 0.1766], ["Mg", "4c", 0.1425, 0.25, 0.5569], ["Zn", "4c", 0.2716, 0.25, 0.8701]], "relaxed_in": "r²SCAN", "starting_structure": "a calculated one from the Alexandria database"}, "ground_state": {"method": "r²SCAN", "program": "our DFT code", "energy_above_hull_meV_per_atom": 17, "magnetic_order": "none"}, "notes_on_the_results": {"notes": ["Within 1.5 eV of the Fermi level the density of states, per eV and atom and averaged over about 0.1 eV, is highest (0.72) at +0.45 eV. Within 1.5 eV of the Fermi level it is lowest (0.35) at the lower end of that range.", "The rest of the states lies in shells that aren't named, such as most elements' outer s, or in no orbital, as between the atoms. At the Fermi level it is so large that the named shells are a poor description. Most metals' empty p shells aren't projected on, so their neighbours' counts and shares take in part of that weight.", "The remaining notes are on the crystal's structure and ground state.", "Learned potentials relaxed some other structures of this formula and put them higher, and DFT didn't calculate them, so one may still be lower."]}, "run_times": {"this_property": ["Our DFT code, r²SCAN single point with density of states, 2 runs (12 atoms, 160 k-points, 1,080-point k-mesh for the density of states): 31 to 32 s each on 16 vCPUs (AMD EPYC).", "Of these, the runs added for the analysis of the shells (methods run: r²SCAN) used 8.3 vCPU-minutes.", "Of these, the runs added for the analysis of the Fermi level (methods run: r²SCAN) used 8.5 vCPU-minutes.", "A calculation may also rest on runs that weren't added for it."]}}